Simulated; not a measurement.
{"formula": "As2Se3", "space_group": "Pnma", "property": "point defect", "of": {"defect": "O on Se's site", "site": ["Se", "4c", 0.2081, 0.25, 0.313]}, "method": {"name": "r²SCAN+rVV10 supercell at one k-point, searched from several starting structures in PBEsol, corrected for its size, and set against HSE06's band edges", "program": "VASP 6.6.1, with our DFT code for the band edges and the permittivity, and pydefect 0.10.1 for the correction", "known_error": "This sort of defect wasn't checked systematically, but donors' levels deeper than 0.1 eV were 0.4 eV from measured ones on average, and anion vacancies' 0.6 eV; formation energies were 0.5 eV off for Schottky and Frenkel pairs, nearly all in halides, and a like calculation of neutral oxygen vacancies was 0.8 eV off."}, "notes": ["An electron that might trap itself beside it wasn't sought. Only the nearest neighbours are listed, so longer bonds may be left out."], "caution": "Some of these results are doubtful; see the notes after them.", "values": {"stable_charges": null, "transition_levels": null, "formation_energy_with_fermi_level_at_valence_band_top_eV": null, "formation_energy_with_fermi_level_in_mid_gap_eV": null}, "structure": {"cell": {"a": 11.735, "b": 3.711, "c": 11.447}, "sites": [["As", "4c", 0.0521, 0.25, 0.1738], ["As", "4c", 0.3696, 0.25, 0.9599], ["Se", "4c", 0.0564, 0.25, 0.6239], ["Se", "4c", 0.2081, 0.25, 0.313], ["Se", "4c", 0.3675, 0.25, 0.5557]], "relaxed_in": "r²SCAN+rVV10", "starting_structure": "a calculated one from the Open Quantum Materials Database"}, "ground_state": {"method": "r²SCAN+rVV10", "program": "our DFT code", "energy_above_hull_meV_per_atom": 34, "magnetic_order": "none"}, "notes_on_the_results": {"notes": ["Charges from +2 to −2 were calculated, in a supercell of 60 atoms whose images lie 11.1 Å apart. There, at one mean-value k-point, away from Γ, VASP relaxed 18 defect structures with PBEsol, and then, with r²SCAN+rVV10, the best at each charge that the defect held. A relaxation stops, often at its first step in the second functional, once it is predicted to gain under 4 meV more in the first or 8 meV in the second, and that gain is counted. One that runs out of steps may have up to 50 meV left. The size correction (after Kumagai and Oba) uses a static permittivity of 10 to over 200 by axis. Of three sites it is on the one that is lowest at a charge of 0, by 0.13 and 0.14 eV in PBEsol. Its other charges were started only there, and on another site its levels may differ.", "The band edges are HSE06's, by our DFT code, 1.3 eV apart. Aligned by the mean electrostatic potential, HSE06's valence-band top lies 0.16 eV below r²SCAN+rVV10's, and its conduction-band bottom 0.23 eV above r²SCAN+rVV10's, whose gap is 0.89 eV with the supercell's settings. Unless it is said below, a deep level stays put while those edges move, so its depth changes by that edge's shift.", "The defect's levels aren't settled, since at a charge of +1 the whole cell rearranged. Started from the same rearrangement, the perfect supercell falls by 0.18 eV in PBEsol, so at the search's rough settings the crystal itself isn't stable.", "The study goes on without counting those runs of the defect, so none of the numbers below is settled. That leaves no calculated state at a charge of +1, though one there may be stable. It may lie far lower, so any formation energy below may be far too high, and any charge beyond those that were calculated is a guess. As the Fermi level rises through the gap, the defect's charge goes from 0 to −2. (0/−2) isn't settled: at a charge of −1, its hole might trap itself in so polar a crystal, and no distortion that would trap it was calculated. Whatever that state's energy, the charges 0 and −2 cross 1.05 eV above the valence-band top and 0.23 eV below the conduction-band bottom. The charge of 0 may not be stable at all, since the state at a charge of −1 may lie lower.", "At a charge of 0, it has 2 As at 1.83 to 1.89 Å, where Se had 3 As at 2.43 to 2.66 Å (of which 1 As is now 3.02 Å away), and lies 0.7 Å off the site. At a charge of −2, it has 2 As at 1.83 Å, where Se had 3 As at 2.43 to 2.66 Å (of which 1 As is now 3.21 Å away), and lies 0.7 Å off the site, and 3 As atoms have moved 0.6 to 0.7 Å off their sites.", "Formation energy, not settled: 0.62 eV with the Fermi level in mid-gap (0.62 eV at the valence-band top and 0.16 eV at the conduction-band bottom), under the conditions of growth that favour the defect most, with chemical potentials, counted from the elements at 0 K, of −2.08 eV for O and −0.08 eV for Se, in equilibrium with solid As₂O₃ from the Materials Project.", "At a charge of +1 and 0 at least one starting structure didn't settle, or rearranged the whole cell, and is left out.", "These further numbers aren't settled. With a calculated band mass of 0.63 free-electron masses, a hydrogen-like model would bind the hole at a charge of −1 by roughly 0.017 eV.", "The remaining notes are on the crystal's structure and ground state.", "The crystal lies 34 meV per atom above another structure of this formula, a measured one (COD 9011471) in space group P2_1/c, whose strongest bonds, judged by their lengths, form layers.", "At its size, the gap in r²SCAN+rVV10 is typically 20 to 40% too narrow, by our tests, and can be under half the real one."]}, "run_times": {"this_property": ["Our DFT code, r²SCAN single point, 2 runs (20 atoms): 15 s (16 k-points) and 38 s (90 k-points) on 4 vCPUs (AMD EPYC).", "Our DFT code, r²SCAN single point with band energies, 3 runs (20 atoms, 48 k-points): from 15 s (bands at 15 k-points) to 61 s (bands at 89 k-points) on 16 vCPUs, summing to 93 s.", "Our DFT code, r²SCAN single point with band energies (20 atoms, 48 k-points, bands at 4 k-points): 29 s on 4 vCPUs (AMD EPYC).", "Our DFT code, HSE06 single point with band energies (20 atoms, 32 k-points, bands at 4 k-points): 4.0 min on 32 vCPUs (AMD EPYC).", "Our DFT code, r²SCAN DFPT Γ-point phonons, permittivity and Born charges with their ground state (20 atoms, 48 k-points, 400-point k-mesh for the field's response in a reduced basis): 48 min on 16 vCPUs (AMD EPYC).", "Our DFT code, r²SCAN DFPT permittivity and Born charges with their ground state (20 atoms, 180 k-points, further k-points of its own for the field's response): 6.8 min on 16 vCPUs (AMD EPYC).", "Our DFT code, r²SCAN DFPT Γ-point phonons with their ground state (20 atoms, 180 k-points): 4.2 min on 16 vCPUs (AMD EPYC).", "pydefect, finite-size charge corrections, 16 runs: 2 to 4 s each on 4 vCPUs, summing to 37 s.", "Its runs, timed or not, include those on the perfect crystal, and any on an element, but not those behind its hull of competing phases."]}}